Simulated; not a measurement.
{"case": "C in place of Ge or Si at the interface of Si₀.₅Ge₀.₅ on Si(110)", "method": "The results below are calculated by density functional theory, and not measured. Each follows the name of its functional. The learned potential PET-MAD relaxed 231 starting structures. From its lowest, r²SCAN in our DFT code (PAW, 500 eV, Gaussian smearing of 0.1 eV) relaxed 13 to 0.02 eV/Å on a shifted 3×3 k-mesh, and gave the listed sites' values on 5×5. The cell keeps the clean superlattice's size. HSE06, also in our DFT code, ran on the whole cell at r²SCAN's structures. Its value is its difference from r²SCAN on 2×2, added to r²SCAN's. Taking that on 2×2 with another shift instead moves the energies and shifts that are given by up to 0.01 eV. Band edges are the bulk crystal's in the same functional, placed in the cell by the potential at its atoms. For the lower density, only each region's lowest site, and any undistorted rival of a distorted one, were relaxed again by r²SCAN in a wider cell, with spin where they had it and values on 2×3. The meshes leave a change of under about 0.03 eV between the densities unresolved. A site has spin only where a moment is given. Nothing has spin–orbit coupling.", "check_against_measurements": "Eight partition energies, of B, P and As between Si or Ge and SiGe and of Be and Zn at junctions on GaAs and InP, were compared with values worked out from measured concentrations, after scaling to the measured alloy where that differed. r²SCAN had the preferred side right in all eight and missed them by 0.05 eV (root mean square), and HSE06 by 0.07 eV, against 0.12 eV for guessing no preference. Arsenic was tested only against Ge, and the values on Si are means over two ordered alloys, of which that with 25% Ge gave P no preference. No measurement tested the segregation energies to the interface itself, the shifts, the offsets, any interstitial, any other dopant or host, or any other sort of junction.", "numerical_checks": "In 13 cases at such junctions, r²SCAN single points in VASP came within 0.02 eV of our DFT code's for one segregation energy each and any shift, and a finer k-mesh moved those by up to 0.02 eV. A longer search found no lower site for that energy. In eight more, with Li, Na, Cu, Br, Tl, Pb, Sc and Cd, r²SCAN in VASP came within 0.03 eV.", "limits": "This is one ordered interface at 0 K, with one dopant atom in each cell. It has no steps, dislocations, vacancies, clusters or second phases, which can dominate a real sample, and nothing tests whether so much of the dopant would dissolve.", "interface": "Calculated figures here are r²SCAN's, unless another method is named. The cell is a coherent (110) superlattice of 27 Å of Si and 28 Å of Si₀.₅Ge₀.₅, in the diamond structure, at r²SCAN's lattice constant of Si (a = 5.444 Å). The Si₀.₅Ge₀.₅ is compressed by 1.9% in the plane. The Si₀.₅Ge₀.₅ is an ordered stand-in for the random alloy, in which every atom has two Ge and two Si neighbours. The atoms and the period were relaxed in r²SCAN from the ideal lattice's sites. No intermixed or stepped interface was tried, and there are no dislocations.", "definitions": "The segregation energy is that of the cell with C on the lowest site found at the interface, less that with it on the lowest found in one side's interior, both in place of Ge or Si. It is negative where the dopant prefers the interface, which reaches from about 5.0 Å under the boundary to 3.9 Å over it. The boundary is the height at which Si, below, meets Si₀.₅Ge₀.₅. The energies in sites count from that lowest site at the interface. Every cell is neutral and has one dopant, so in an interior too the dopants form a sheet. Its carriers can pass to the other side, 1 to 2 nm away, so that reference isn't a bulk crystal's at a set Fermi level. The shift is the rise that the dopant gives to the bands of Si₀.₅Ge₀.₅ against those of Si, from the electrostatic potential at each side's deep atoms, followed along its slope to the boundary. Only one of the cell's two interfaces is doped. An offset is the edge of Si₀.₅Ge₀.₅ less that of Si. C was also tried as an interstitial, with DFT only where the potential put that near the lowest. Sites that replace different atoms are compared at the chemical potentials that the crystals Si and SiGe set.", "warnings": ["The alloy is one ordered arrangement. In r²SCAN two such alloys on Si departed from a steady trend with Ge by about 0.1 eV in the conduction offset and 0.06 eV in donors' energies, so smaller values needn't have a random alloy's sign."], "dopant_density_in_1e14_per_cm2": 1.19, "segregation_energy_eV": {"from the interior of Si": {"r2SCAN": -0.09, "HSE06": -0.09}, "from the interior of Si₀.₅Ge₀.₅": {"r2SCAN": -0.14, "HSE06": -0.12}}, "band_offset_shift_eV": {"r2SCAN": 0.0, "HSE06": 0.0}, "lowest_site_at_the_interface": {"relaxed_in": "r2SCAN", "place": "the first atomic layer of Si", "sort": "in place of Si", "height_over_the_boundary_A": -1.0, "neighbours": "4 Si at 2.00 to 2.01 Å", "replaces_atom": 107}, "partition_energy_eV": {"inside Si₀.₅Ge₀.₅ less inside Si": {"r2SCAN": 0.06, "HSE06": 0.02}}, "band_offsets_eV": {"r2SCAN": {"clean": {"valence": 0.4, "conduction": -0.02}, "doped": {"valence": 0.4, "conduction": -0.02}}, "HSE06": {"clean": {"valence": 0.43, "conduction": -0.05}, "doped": {"valence": 0.43, "conduction": -0.05}}}, "at_a_lower_density_in_r2SCAN": {"dopant_density_in_1e14_per_cm2": 0.6, "segregation_energy_eV": {"from the interior of Si": -0.08, "from the interior of Si₀.₅Ge₀.₅": -0.15}, "band_offset_shift_eV": 0.0, "neighbours_at_the_interface": "4 Si at 2.01 Å"}, "sites": [{"relaxed_in": "r2SCAN", "place": "the interior of Si", "sort": "in place of Si", "height_over_the_boundary_A": -14.4, "neighbours": "4 Si at 2.01 to 2.02 Å", "replaces_atom": 49, "counts_as_the_interface": false, "energy_eV": {"r2SCAN": 0.09, "HSE06": 0.09}}, {"relaxed_in": "r2SCAN", "place": "the fifth atomic layer of Si", "sort": "in place of Si", "height_over_the_boundary_A": -8.7, "neighbours": "4 Si at 2.00 to 2.02 Å", "replaces_atom": 73, "counts_as_the_interface": false, "energy_eV": {"r2SCAN": 0.08}}, {"relaxed_in": "r2SCAN", "place": "the third atomic layer of Si", "sort": "in place of Si", "height_over_the_boundary_A": -4.8, "neighbours": "4 Si at 2.00 to 2.02 Å", "replaces_atom": 93, "counts_as_the_interface": true, "energy_eV": {"r2SCAN": 0.07}, "band_offset_shift_eV": {"r2SCAN": 0.01}}, {"relaxed_in": "r2SCAN", "place": "the second atomic layer of Si", "sort": "in place of Si", "height_over_the_boundary_A": -2.9, "neighbours": "4 Si at 2.00 to 2.02 Å", "replaces_atom": 97, "counts_as_the_interface": true, "energy_eV": {"r2SCAN": 0.07}, "band_offset_shift_eV": {"r2SCAN": 0.0}}, {"relaxed_in": "r2SCAN", "place": "the second atomic layer of Si", "sort": "in place of Si", "height_over_the_boundary_A": -2.9, "neighbours": "4 Si at 2.00 to 2.02 Å", "replaces_atom": 99, "counts_as_the_interface": true, "energy_eV": {"r2SCAN": 0.03, "HSE06": 0.03}, "band_offset_shift_eV": {"r2SCAN": 0.0, "HSE06": 0.0}}, {"relaxed_in": "r2SCAN", "place": "the first atomic layer of Si", "sort": "in place of Si", "height_over_the_boundary_A": -1.0, "neighbours": "4 Si at 2.00 to 2.01 Å", "replaces_atom": 107, "counts_as_the_interface": true, "energy_eV": {"r2SCAN": 0.0, "HSE06": 0.0}, "band_offset_shift_eV": {"r2SCAN": 0.0, "HSE06": 0.0}}, {"relaxed_in": "r2SCAN", "place": "the interior of Si₀.₅Ge₀.₅", "sort": "in place of Ge", "height_over_the_boundary_A": 12.8, "neighbours": "2 Si at 1.97 to 1.98 Å and 2 Ge at 2.08 to 2.10 Å", "replaces_atom": 163, "counts_as_the_interface": false, "energy_eV": {"r2SCAN": 0.14, "HSE06": 0.12}}, {"relaxed_in": "r2SCAN", "place": "the interior of Si₀.₅Ge₀.₅", "sort": "in place of Si", "height_over_the_boundary_A": 12.9, "neighbours": "2 Si at 1.97 to 1.98 Å and 2 Ge at 2.09 to 2.10 Å", "replaces_atom": 161, "counts_as_the_interface": false, "energy_eV": {"r2SCAN": 0.21}}], "change_in_an_electrons_potential_energy": {"about": "In r²SCAN, with the dopant on that lowest site: the median over the other atoms in slices of 4 Å, against the deep atoms of Si.", "height_over_the_boundary_A": [-25, -21, -17, -13, -10, -6, -2, 2, 6, 10, 14, 18, 22, 26], "eV": [0.0, 0.0, 0.0, 0.0, 0.0, 0.0, -0.02, -0.01, 0.0, 0.0, 0.0, 0.0, 0.0, 0.0]}, "structures": {"about": "Cartesian positions in Å, both relaxed in r²SCAN. The doped one has the lowest site at the interface, and began from PET-MAD's relaxed structure. Atoms count from 1.", "cell": [[9.4299, 0.0, 0.0], [3.1433, 8.8906, 0.0], [0.0, 0.0, 54.6687]], "boundary_z": 26.69, "clean": ["Si -0.005 0.027 0.717", "Si 6.281 4.472 0.716", "Si 7.075 6.684 0.699", "Si 0.789 2.239 0.699", "Si 7.074 -0.026 0.715", "Si 3.931 4.419 0.716", "Si 3.139 2.206 0.699", "Si 9.425 6.651 0.699", "Si 3.927 7.781 2.624", "Si 7.071 3.336 2.623", "Si 6.283 7.784 2.625", "Si 9.427 3.339 2.625", "Si 6.286 1.110 2.623", "Si 3.143 5.555 2.623", "Si 3.930 1.107 2.626", "Si 10.217 5.553 2.626", "Si 3.141 2.226 4.546", "Si 9.428 6.671 4.546", "Si 7.071 6.665 4.545", "Si 0.784 2.220 4.545", "Si 7.072 0.003 4.551", "Si 3.928 4.448 4.551", "Si -0.001 -0.003 4.551", "Si 6.285 4.442 4.551", "Si 3.927 1.112 6.471", "Si 10.214 5.557 6.471", "Si 6.286 7.778 6.470", "Si 9.429 3.333 6.471", "Si 3.928 7.778 6.476", "Si 7.072 3.333 6.476", "Si 6.284 1.112 6.475", "Si 3.141 5.557 6.475", "Si -0.002 0.000 8.399", "Si 6.285 4.446 8.399", "Si 7.071 6.668 8.397", "Si 0.784 2.223 8.398", "Si 7.070 -0.001 8.399", "Si 3.927 4.445 8.399", "Si 3.141 2.222 8.397", "Si 9.428 6.667 8.398", "Si 3.927 7.779 10.324", "Si 7.070 3.335 10.324", "Si 6.284 7.779 10.323", "Si 9.428 3.334 10.323", "Si 6.285 1.111 10.324", "Si 3.142 5.556 10.324", "Si 3.927 1.111 10.323", "Si 10.214 5.556 10.323", "Si 3.141 2.222 12.249", "Si 9.427 6.668 12.248", "Si 7.070 6.668 12.249", "Si 0.783 2.223 12.249", "Si 7.070 0.000 12.249", "Si 3.926 4.445 12.250", "Si -0.002 0.000 12.249", "Si 6.284 4.445 12.250", "Si 3.927 1.112 14.175", "Si 10.213 5.557 14.175", "Si 6.284 7.780 14.175", "Si 9.428 3.334 14.175", "Si 3.927 7.779 14.174", "Si 7.070 3.334 14.174", "Si 6.285 1.111 14.174", "Si 3.141 5.557 14.175", "Si -0.002 0.000 16.099", "Si 6.284 4.445 16.099", "Si 7.070 6.668 16.100", "Si 0.784 2.223 16.100", "Si 7.071 0.000 16.099", "Si 3.927 4.446 16.100", "Si 3.141 2.223 16.100", "Si 9.428 6.668 16.100", "Si 3.928 7.780 18.024", "Si 7.071 3.335 18.024", "Si 6.285 7.779 18.025", "Si 9.429 3.334 18.026", "Si 6.284 1.112 18.024", "Si 3.141 5.557 18.025", "Si 3.927 1.112 18.025", "Si 10.214 5.557 18.026", "Si 3.142 2.222 19.952", "Si 9.428 6.667 19.952", "Si 7.070 6.670 19.952", "Si 0.784 2.225 19.953", "Si 7.071 -0.001 19.948", "Si 3.928 4.444 19.948", "Si -0.002 0.002 19.948", "Si 6.285 4.447 19.947", "Si 3.931 1.111 21.878", "Si 10.218 5.557 21.878", "Si 6.282 7.781 21.878", "Si 9.425 3.336 21.878", "Si 3.924 7.781 21.872", "Si 7.068 3.335 21.872", "Si 6.287 1.111 21.872", "Si 3.145 5.556 21.871", "Si -0.001 0.000 23.800", "Si 6.286 4.444 23.800", "Si 7.075 6.664 23.797", "Si 0.789 2.219 23.797", "Si 7.069 0.002 23.800", "Si 3.926 4.448 23.799", "Si 3.139 2.228 23.797", "Si 9.426 6.672 23.798", "Si 3.951 7.768 25.707", "Si 7.095 3.322 25.707", "Si 6.302 7.777 25.722", "Si 9.446 3.332 25.723", "Si 6.261 1.124 25.707", "Si 3.118 5.570 25.707", "Si 3.910 1.114 25.724", "Si 10.197 5.559 25.725", "Si 3.135 2.179 27.680", "Si 9.421 6.624 27.680", "Si 7.078 6.714 27.679", "Si 0.792 2.268 27.680", "Ge 7.046 -0.019 27.652", "Ge 3.903 4.426 27.652", "Ge 0.027 0.020 27.653", "Ge 6.314 4.465 27.653", "Si 3.910 1.106 29.634", "Si 10.197 5.550 29.634", "Si 6.304 7.786 29.634", "Si 9.448 3.340 29.634", "Ge 3.934 7.807 29.676", "Ge 7.077 3.361 29.676", "Ge 6.281 1.085 29.675", "Ge 3.138 5.530 29.675", "Si -0.010 -0.020 31.660", "Si 6.276 4.426 31.659", "Ge 7.048 6.665 31.608", "Ge 0.762 2.220 31.610", "Si 7.082 0.020 31.659", "Si 3.939 4.466 31.659", "Ge 3.168 2.227 31.609", "Ge 9.454 6.671 31.609", "Si 3.911 7.775 33.597", "Si 7.055 3.330 33.596", "Ge 6.280 7.756 33.635", "Ge 9.424 3.311 33.637", "Si 6.305 1.117 33.596", "Si 3.161 5.562 33.596", "Ge 3.936 1.135 33.636", "Ge 10.222 5.581 33.636", "Si 3.133 2.206 35.616", "Si 9.420 6.652 35.617", "Si 7.083 6.686 35.616", "Si 0.796 2.240 35.617", "Ge 7.048 0.000 35.573", "Ge 3.906 4.445 35.572", "Ge 0.024 0.000 35.573", "Ge 6.311 4.446 35.573", "Si 3.911 1.108 37.553", "Si 10.198 5.553 37.553", "Si 6.305 7.785 37.554", "Si 9.449 3.340 37.554", "Ge 3.936 7.802 37.600", "Ge 7.080 3.358 37.599", "Ge 6.280 1.089 37.600", "Ge 3.137 5.533 37.599", "Si -0.010 -0.015 39.578", "Si 6.277 4.431 39.577", "Ge 7.048 6.670 39.532", "Ge 0.762 2.225 39.533", "Si 7.083 0.016 39.578", "Si 3.940 4.462 39.578", "Ge 3.167 2.223 39.532", "Ge 9.453 6.668 39.531", "Si 3.911 7.776 41.514", "Si 7.054 3.331 41.514", "Ge 6.280 7.758 41.561", "Ge 9.423 3.313 41.561", "Si 6.305 1.116 41.515", "Si 3.162 5.562 41.514", "Ge 3.937 1.135 41.560", "Ge 10.223 5.581 41.559", "Si 3.133 2.208 43.538", "Si 9.419 6.652 43.538", "Si 7.083 6.684 43.539", "Si 0.796 2.239 43.538", "Ge 7.048 0.001 43.494", "Ge 3.905 4.447 43.493", "Ge 0.024 0.000 43.492", "Ge 6.310 4.445 43.492", "Si 3.909 1.107 45.475", "Si 10.197 5.552 45.475", "Si 6.306 7.783 45.476", "Si 9.450 3.338 45.477", "Ge 3.938 7.803 45.519", "Ge 7.081 3.358 45.519", "Ge 6.278 1.091 45.519", "Ge 3.135 5.535 45.519", "Si -0.011 -0.015 47.496", "Si 6.276 4.430 47.496", "Ge 7.049 6.669 47.456", "Ge 0.761 2.224 47.457", "Si 7.082 0.015 47.495", "Si 3.939 4.460 47.495", "Ge 3.167 2.221 47.456", "Ge 9.455 6.666 47.455", "Si 3.907 7.776 49.432", "Si 7.051 3.331 49.432", "Ge 6.276 7.758 49.482", "Ge 9.419 3.314 49.483", "Si 6.309 1.114 49.433", "Si 3.166 5.559 49.433", "Ge 3.941 1.134 49.483", "Ge 10.228 5.580 49.483", "Si 3.131 2.207 51.458", "Si 9.417 6.652 51.458", "Si 7.083 6.683 51.457", "Si 0.797 2.238 51.458", "Ge 7.046 0.003 51.416", "Ge 3.902 4.449 51.417", "Ge 0.027 -0.004 51.415", "Ge 6.313 4.441 51.415", "Si 3.885 1.119 53.412", "Si 10.172 5.564 53.412", "Si 6.331 7.771 53.412", "Si 9.474 3.326 53.412", "Ge 3.956 7.799 53.439", "Ge 7.099 3.354 53.439", "Ge 6.260 1.093 53.438", "Ge 3.116 5.539 53.439"], "doped": ["Si -0.004 0.024 0.705", "Si 6.283 4.469 0.705", "Si 7.075 6.684 0.688", "Si 0.788 2.238 0.688", "Si 7.075 -0.027 0.705", "Si 3.931 4.418 0.705", "Si 3.140 2.204 0.688", "Si 9.426 6.649 0.688", "Si 3.928 7.780 2.618", "Si 7.071 3.335 2.618", "Si 6.284 7.781 2.621", "Si 9.428 3.336 2.620", "Si 6.287 1.107 2.618", "Si 3.144 5.553 2.618", "Si 3.930 1.106 2.620", "Si 10.217 5.552 2.620", "Si 3.143 2.223 4.545", "Si 9.430 6.669 4.545", "Si 7.071 6.664 4.546", "Si 0.785 2.219 4.545", "Si 7.072 0.002 4.551", "Si 3.928 4.447 4.551", "Si 0.000 -0.005 4.551", "Si 6.286 4.440 4.551", "Si 3.928 1.111 6.475", "Si 10.214 5.557 6.475", "Si 6.287 7.777 6.477", "Si 9.430 3.331 6.475", "Si 3.929 7.778 6.480", "Si 7.072 3.333 6.480", "Si 6.286 1.110 6.480", "Si 3.143 5.555 6.480", "Si 0.001 -0.002 8.408", "Si 6.287 4.444 8.409", "Si 7.072 6.668 8.410", "Si 0.785 2.223 8.406", "Si 7.072 -0.001 8.409", "Si 3.928 4.444 8.409", "Si 3.143 2.220 8.406", "Si 9.430 6.666 8.407", "Si 3.929 7.779 10.338", "Si 7.072 3.334 10.338", "Si 6.287 7.777 10.342", "Si 9.430 3.332 10.336", "Si 6.287 1.110 10.338", "Si 3.143 5.554 10.338", "Si 3.929 1.110 10.337", "Si 10.215 5.556 10.337", "Si 3.144 2.220 12.266", "Si 9.430 6.667 12.268", "Si 7.072 6.668 12.275", "Si 0.785 2.222 12.265", "Si 7.072 0.000 12.268", "Si 3.928 4.445 12.268", "Si 0.001 -0.002 12.267", "Si 6.286 4.444 12.268", "Si 3.929 1.110 14.196", "Si 10.214 5.557 14.197", "Si 6.288 7.777 14.210", "Si 9.430 3.333 14.194", "Si 3.929 7.779 14.196", "Si 7.072 3.335 14.197", "Si 6.288 1.110 14.197", "Si 3.143 5.555 14.197", "Si 0.003 -0.001 16.123", "Si 6.287 4.445 16.127", "Si 7.071 6.669 16.148", "Si 0.784 2.224 16.122", "Si 7.074 -0.001 16.126", "Si 3.928 4.443 16.126", "Si 3.143 2.219 16.124", "Si 9.429 6.667 16.128", "Si 3.931 7.776 18.050", "Si 7.070 3.337 18.056", "Si 6.289 7.776 18.091", "Si 9.431 3.332 18.054", "Si 6.288 1.113 18.052", "Si 3.140 5.555 18.052", "Si 3.930 1.108 18.052", "Si 10.213 5.560 18.058", "Si 3.153 2.216 19.980", "Si 9.430 6.677 19.988", "Si 7.075 6.664 20.037", "Si 0.792 2.214 19.976", "Si 7.076 0.015 19.983", "Si 3.913 4.446 19.983", "Si 0.001 -0.011 19.976", "Si 6.277 4.449 19.983", "Si 3.953 1.095 21.901", "Si 10.176 5.567 21.925", "Si 6.287 7.776 21.988", "Si 9.426 3.336 21.891", "Si 3.934 7.754 21.895", "Si 7.073 3.378 21.920", "Si 6.323 1.125 21.928", "Si 3.121 5.528 21.928", "Si 0.095 -0.039 23.846", "Si 6.287 4.515 23.855", "Si 6.974 6.810 24.070", "Si 0.801 2.202 23.791", "Si 7.137 -0.031 23.833", "Si 3.937 4.374 23.834", "Si 3.145 2.126 23.845", "Si 9.361 6.698 23.852", "Si 4.298 7.747 25.689", "Si 7.069 3.282 25.686", "C 6.307 7.765 25.698", "Si 9.451 3.326 25.701", "Si 6.209 1.057 25.685", "Si 3.207 5.599 25.687", "Si 3.819 0.774 25.704", "Si 10.251 5.569 25.700", "Si 3.136 2.075 27.593", "Si 9.350 6.646 27.577", "Si 6.976 6.847 27.350", "Si 0.802 2.251 27.643", "Ge 7.113 -0.055 27.575", "Ge 3.912 4.345 27.575", "Ge 0.118 -0.019 27.565", "Ge 6.312 4.534 27.558", "Si 3.927 1.085 29.567", "Si 10.148 5.562 29.542", "Si 6.305 7.777 29.465", "Si 9.446 3.340 29.579", "Ge 3.940 7.776 29.611", "Ge 7.079 3.401 29.588", "Ge 6.312 1.097 29.573", "Ge 3.105 5.500 29.572", "Si -0.010 -0.034 31.589", "Si 6.261 4.429 31.579", "Ge 7.049 6.660 31.471", "Ge 0.768 2.207 31.542", "Si 7.085 0.036 31.579", "Si 3.918 4.466 31.577", "Ge 3.178 2.217 31.538", "Ge 9.453 6.683 31.531", "Si 3.910 7.770 33.528", "Si 7.048 3.334 33.521", "Ge 6.279 7.751 33.523", "Ge 9.420 3.309 33.563", "Si 6.305 1.118 33.525", "Si 3.156 5.558 33.525", "Ge 3.936 1.130 33.569", "Ge 10.217 5.582 33.561", "Si 3.130 2.201 35.550", "Si 9.415 6.650 35.546", "Si 7.078 6.687 35.525", "Si 0.792 2.241 35.551", "Ge 7.049 -0.002 35.504", "Ge 3.902 4.441 35.504", "Ge 0.026 -0.001 35.508", "Ge 6.309 4.446 35.504", "Si 3.907 1.106 37.492", "Si 10.193 5.553 37.490", "Si 6.305 7.781 37.477", "Si 9.447 3.337 37.494", "Ge 3.936 7.801 37.538", "Ge 7.077 3.357 37.535", "Ge 6.277 1.087 37.534", "Ge 3.133 5.531 37.534", "Si -0.011 -0.019 39.521", "Si 6.274 4.427 39.519", "Ge 7.046 6.668 39.466", "Ge 0.760 2.222 39.476", "Si 7.080 0.017 39.519", "Si 3.936 4.462 39.519", "Ge 3.166 2.220 39.476", "Ge 9.453 6.667 39.474", "Si 3.908 7.774 41.463", "Si 7.051 3.330 41.462", "Ge 6.278 7.754 41.501", "Ge 9.420 3.310 41.508", "Si 6.305 1.114 41.462", "Si 3.161 5.559 41.462", "Ge 3.935 1.133 41.508", "Ge 10.221 5.579 41.507", "Si 3.132 2.204 43.492", "Si 9.418 6.650 43.491", "Si 7.080 6.685 43.488", "Si 0.794 2.239 43.492", "Ge 7.047 0.000 43.446", "Ge 3.903 4.445 43.446", "Ge 0.024 -0.002 43.447", "Ge 6.310 4.444 43.446", "Si 3.907 1.107 45.436", "Si 10.194 5.552 45.435", "Si 6.306 7.781 45.434", "Si 9.449 3.336 45.436", "Ge 3.936 7.801 45.478", "Ge 7.079 3.356 45.478", "Ge 6.277 1.087 45.478", "Ge 3.133 5.532 45.478", "Si -0.011 -0.018 47.461", "Si 6.275 4.427 47.461", "Ge 7.046 6.668 47.420", "Ge 0.760 2.223 47.422", "Si 7.081 0.015 47.460", "Si 3.938 4.461 47.460", "Ge 3.167 2.220 47.422", "Ge 9.454 6.665 47.422", "Si 3.905 7.776 49.404", "Si 7.048 3.331 49.404", "Ge 6.275 7.755 49.453", "Ge 9.418 3.310 49.454", "Si 6.309 1.112 49.404", "Si 3.165 5.557 49.404", "Ge 3.939 1.132 49.454", "Ge 10.226 5.578 49.454", "Si 3.131 2.204 51.435", "Si 9.418 6.650 51.435", "Si 7.083 6.683 51.435", "Si 0.796 2.238 51.435", "Ge 7.044 0.003 51.393", "Ge 3.900 4.448 51.393", "Ge 0.027 -0.005 51.394", "Ge 6.313 4.440 51.394", "Si 3.883 1.118 53.396", "Si 10.170 5.564 53.396", "Si 6.330 7.769 53.396", "Si 9.474 3.324 53.396", "Ge 3.954 7.798 53.422", "Ge 7.098 3.352 53.422", "Ge 6.259 1.090 53.422", "Ge 3.116 5.535 53.422"]}, "run_times": ["r²SCAN relaxation in our DFT code, 14 runs (224 atoms): 163 to 358 s each on 16 vCPUs (AMD EPYC).", "search of the dopant's sites with the learned potential PET-MAD (224 atoms): 594 s on 16 vCPUs (Intel Xeon).", "r²SCAN single point in our DFT code, 13 runs (2 to 224 atoms): 4 to 339 s each on 16 vCPUs (AMD EPYC).", "r²SCAN single point in our DFT code, 20 runs (224 to 448 atoms): 150 to 355 s each on 32 vCPUs (AMD EPYC).", "HSE06 single point in our DFT code, 10 runs (224 atoms): 123 to 182 s each on 32 vCPUs (AMD EPYC).", "HSE06 single point in our DFT code, 2 runs (2 to 8 atoms): 7 to 15 s each on 16 vCPUs (AMD EPYC).", "r²SCAN relaxation in our DFT code, 4 runs (448 atoms): 225 to 676 s each on 32 vCPUs (AMD EPYC).", "r²SCAN band edges of a bulk crystal in our DFT code, 4 runs (2 to 8 atoms): 4 to 18 s each on 16 vCPUs (AMD EPYC).", "HSE06 band edges of a bulk crystal in our DFT code, 2 runs (2 to 8 atoms): 6 to 24 s each on 16 vCPUs (AMD EPYC)."]}